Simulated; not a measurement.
{"formula": "Sr3Co(CN)3", "space_group": "P6_3/m", "property": "point defect", "of": {"defect": "N vacancy"}, "method": {"name": "r²SCAN supercell at one k-point, searched from several starting structures in PBEsol, corrected for its size, and set against HSE06's band edges", "program": "VASP 6.6.1, with our DFT code for the band edges and the permittivity, and pydefect 0.10.1 for the correction", "known_error": "Seven anion vacancies' levels were 0.6 eV from measured ones on average; formation energies were 0.5 eV off for Schottky and Frenkel pairs, nearly all in halides, and a like calculation of neutral oxygen vacancies was 0.8 eV off."}, "notes": ["Charges from +3 to −3 were calculated, in a supercell of 60 atoms whose images lie 10.2 Å apart. There, at one mean-value k-point, away from Γ, VASP relaxed twelve defect structures with PBEsol, and then, with r²SCAN, the best at each charge that the defect held. A relaxation stops, often at its first step in the second functional, once it is predicted to gain under 4 meV more in the first or 8 meV in the second, and that gain is counted. One that runs out of steps may have up to 50 meV left. The size correction (after Kumagai and Oba) uses a static permittivity of 10.2 to 12.8 by axis.", "N₂ is taken as no richer than at 1000 K and 1 bar, and all else is at 0 K.", "The remaining notes are on the crystal's structure and ground state.", "The gap in r²SCAN is typically 20 to 30% too narrow, by our tests."], "structure": {"cell": {"a": 8.68, "c": 5.389}, "sites": [["Sr", "6h", 0.372, 0.0655, 0.25], ["Co", "2c", "1/3", "2/3", 0.25], ["C", "6h", 0.1492, 0.6957, 0.25], ["N", "6h", 0.0236, 0.7248, 0.25]], "relaxed_in": "r²SCAN", "starting_structure": "a calculated one from the Materials Project"}, "values": {"host_band_gap_eV": 1.69, "stable_charges": [1, 0, -1, -2], "transition_levels": [{"charges": "+1/0", "above_valence_band_eV": 0.59, "below_conduction_band_eV": 1.1}, {"charges": "0/-1", "above_valence_band_eV": 1.26, "below_conduction_band_eV": 0.43}, {"charges": "-1/-2", "above_valence_band_eV": 1.63, "below_conduction_band_eV": 0.05}], "formation_energy_with_fermi_level_at_valence_band_top_eV": {"+1": 0.91, "0": 1.5, "-1": 2.75, "-2": 4.39}, "formation_energy_with_fermi_level_in_mid_gap_eV": 1.5, "growth_for_these_energies": {"favours_the_defect": "most", "chemical_potentials_from_elements_at_0_K_eV": {"N": -2.16}, "in_equilibrium_with": ["elemental Co", "elemental Sr", "solid Sr₂C₃ from our own calculations"]}, "opposite_growth": {"chemical_potentials_from_elements_at_0_K_eV": {"N": -1.49}, "in_equilibrium_with": ["elemental Co", "solid SrCN₂ from the Materials Project"], "adds_to_formation_energy_eV": 0.67}, "unpaired_electrons": {"+1": 0, "0": 1, "-1": null, "-2": 1}, "capture_of_a_carrier": {"charge_before": 1, "captures": "electron", "zero_phonon_line_eV": 1.1, "relaxation_energy_eV": 0.5, "mean_phonon_energy_meV": 70, "huang_rhys_factor": 7.2, "classical_barrier_to_nonradiative_capture_eV": 0.18, "emission_peak_if_radiative_eV": 0.6, "emission_width_at_300_K_eV": 0.47}}, "ground_state": {"method": "r²SCAN", "program": "our DFT code", "energy_above_hull_meV_per_atom": 0, "magnetic_order": "none"}, "notes_on_the_results": {"notes": ["Aligned by the mean electrostatic potential, HSE06's valence-band top lies 0.17 eV below r²SCAN's, and its conduction-band bottom 0.29 eV above r²SCAN's, whose gap is 1.22 eV with the supercell's settings. Unless it is said below, a deep level stays put while those edges move, so its depth changes by that edge's shift.", "At a charge of +1, its nearest C (at first 1.24 Å away) moves about 0.2 Å inwards. At a charge of 0, with one unpaired electron and 82% of the atoms' spin on one Co and one C, its nearest C (at first 1.24 Å away) moves about 0.25 Å inwards. At a charge of −1, its nearest C (at first 1.24 Å away) moves about 0.3 Å inwards. At a charge of −2, with one unpaired electron and 78% of the atoms' spin on one Co and one C, its nearest C (at first 1.24 Å away) moves about 0.45 Å inwards.", "At a charge of +1 the defect can capture an electron from the conduction-band bottom, which frees 1.10 eV. The atoms then move, by 2.4 amu^½ Å in mass-weighted distance, and give 0.50 eV to phonons, so the emission peaks at 0.60 eV. Of that relaxation, 0.17 eV is the correction for the cell's size, mostly for the ions' polarisation beyond it. The motion and its forces are only those within the cell. By the forces that set off that motion, the phonons' mean energy is 70 meV, and so the Huang–Rhys factor is 7.2. That makes the band 0.44 eV wide at half its height in the cold, and 0.47 eV at 300 K. The two states' parabolas cross 0.18 eV up, which is the classical barrier to capture without light. Any error in HSE06's gap passes into these energies. Stiff modes rule the phonons' mean energy, so the Huang–Rhys factor is a lower bound. In our tests in GaN, this method's emission peaks were 0.15 to 0.9 eV too low.", "The spin isn't settled, since with two unpaired electrons the charge of −1 lies only about 0.10 eV higher than with none. That near the conduction-band bottom, and at so high a charge, (−1/−2) may not lie in the gap at all, given the error of the correction for the cell's size.", "The level (−1/−2) lies inside r²SCAN's own conduction band, and would leave the gap if it moved with that edge to HSE06's. Each charge's spin was chosen at a k-point that splits degenerate levels, and in PBEsol unless another came close there, so a higher one may be the true one. HSE06 may make the gap of a non-magnetic compound of Co far too wide, as it does pyrite's by over 1 eV, so levels may lie nearer one edge or both than is given. The edges' error also passes into the formation energies of charged states, and of those with a shallow or localised carrier."]}, "run_times": {"this_property": ["Our DFT code, r²SCAN single point (20 atoms, 45 k-points): 8 s on 4 vCPUs (Intel Xeon 6975P-C).", "Our DFT code, HSE06 single point with band energies (20 atoms, 45 k-points, bands at 1 k-point): 74 s on 16 vCPUs (AMD EPYC).", "Our DFT code, r²SCAN single point with band energies (20 atoms, 96 k-points, bands at 4 k-points): 18 s on 4 vCPUs (AMD EPYC).", "Our DFT code, r²SCAN DFPT Γ-point phonons, permittivity and Born charges with their ground state (20 atoms, 45 k-points, further k-points of its own for the field's response): 50 s on 16 vCPUs (AMD EPYC).", "pydefect, finite-size charge corrections, 14 runs: 2 to 3 s each on 4 vCPUs, summing to 32 s.", "Its runs, timed or not, include those on the perfect crystal, and any on an element, but not those behind its hull of competing phases."]}}